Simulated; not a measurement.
{"formula": "CdZnS2", "space_group": "Pna2_1", "property": "point defect", "of": {"defect": "Cd vacancy"}, "method": {"name": "HSE06 supercell at one k-point, with the atoms held where r²SCAN left them after a search in PBEsol, and corrected for its size", "program": "VASP 6.6.1, with our DFT code for the band gap and the permittivities, and pydefect 0.10.1 for the correction", "known_error": "This sort of defect wasn't checked systematically, but donors' levels deeper than 0.1 eV were 0.3 eV from measured ones on average, and anion vacancies' 0.5 eV; it binds localised holes less deeply than our study in r²SCAN, by up to 2 eV in the widest gaps."}, "notes": ["Charges from +4 to −2 were calculated, in a supercell of 48 atoms whose images lie 9.5 Å apart. There, at one mean-value k-point, away from Γ, VASP relaxed 48 defect structures with PBEsol, and then, with r²SCAN, the best at each charge that the defect held. A relaxation stops, often at its first step in the second functional, once it is predicted to gain under 4 meV more in the first or 8 meV in the second, and that gain is counted. One that runs out of steps may have up to 50 meV left. The size correction (after Kumagai and Oba) uses a static permittivity of 8.6 to 9.2 by axis.", "At a charge of 0 or above, the vacancy's holes can bond the anions around it in many ways. So further starting structures brought those anions together, or moved one towards the empty site. The most promising new structures, if any, were also relaxed in r²SCAN, and count where it finds them clearly lower. A still lower one isn't ruled out.", "Only the nearest neighbours are listed, so longer bonds may be left out.", "The remaining notes are on the crystal's structure and ground state.", "The gap in r²SCAN is typically 20 to 30% too narrow, by our tests."], "caution": "Some of these results are doubtful; see the notes after them.", "values": {"host_band_gap_eV": 2.69, "stable_charges": [2, 0, -2], "transition_levels": [{"charges": "+2/0", "above_valence_band_eV": 0.79, "below_conduction_band_eV": 1.89}, {"charges": "0/-2", "above_valence_band_eV": 1.07, "below_conduction_band_eV": 1.62}]}, "structure": {"cell": {"a": 6.866, "b": 7.988, "c": 6.5}, "sites": [["Cd", "4a", 0.0876, 0.1235, 0], ["Zn", "4a", 0.0781, 0.6261, -0.0003], ["S", "4a", 0.0678, 0.6115, 0.6402], ["S", "4a", 0.097, 0.1386, 0.6083]], "relaxed_in": "r²SCAN", "starting_structure": "a calculated one from the Alexandria database"}, "ground_state": {"method": "r²SCAN", "program": "our DFT code", "energy_above_hull_meV_per_atom": 6, "magnetic_order": "none"}, "notes_on_the_results": {"notes": ["VASP then ran HSE06 on eight of the defect's structures and on the perfect cell, with the atoms held. Those are the states that were stable in r²SCAN or might become so, and the hybrid hasn't tested any other charge. The valence-band top is the perfect cell's highest level, moved by r²SCAN's step from its k-point to the true top, and the gap of 2.7 eV is HSE06's by our DFT code.", "As the Fermi level rises through the gap, the defect's charge goes from +2 to 0, then −2. (+2/0) lies 0.79 eV above the valence-band top and 1.89 eV below the conduction-band bottom. It takes more than one electron at once (negative U), and there the charge +1 lies 0.32 eV higher. (0/−2) lies 1.07 eV above the valence-band top and 1.62 eV below the conduction-band bottom. It takes more than one electron at once (negative U), and there the charge −1 lies 0.15 eV higher.", "Counting from the valence-band top, the study from r²SCAN's energies, in the same gap, has (+2/−1) unsettled at 0.70 eV; (−1/−2) at 1.20 eV. That study's energy at a charge of −1 isn't plain r²SCAN's, whose self-interaction tends to spread a carrier. The trapped hole's energy is taken from its orbital, as calculated in the same structure without that carrier.", "At a charge of −2, its 4 nearest S (at first 2.54 Å away) move about 0.1 Å inwards. At a charge of 0, one S atom nearby moves 1.2 Å towards the site, and then has 1 S at 2.12 Å and 1 Zn at 2.41 Å, while one other S atom moves 0.8 Å towards the site. At a charge of +2, one S atom nearby moves 2.3 Å, into the empty site, and then has 2 S at 2.10 Å.", "With self-interaction taken out, the study in r²SCAN traps a hole 1.20 eV from the valence-band top, at a charge of −1. Methods can differ by half an eV or more on such a carrier, even on one structure.", "HSE06 often makes so wide a gap too narrow, by a few tenths of an eV or, in the widest, by over 2 eV, so levels may lie further from one edge or both than is given, and one just inside the true gap may be missed."]}, "run_times": {"this_property": ["Our DFT code, r²SCAN single point (16 atoms, 36 k-points): 22 s on 4 vCPUs (AMD EPYC).", "Our DFT code, HSE06 single point (16 atoms, 36 k-points): 91 s on 16 vCPUs (AMD EPYC).", "Our DFT code, r²SCAN single point with band energies (16 atoms, 54 k-points, bands at 4 k-points): 28 s on 4 vCPUs (AMD EPYC).", "Our DFT code, r²SCAN DFPT Γ-point phonons, permittivity and Born charges with their ground state (16 atoms, 48 k-points, 150-point k-mesh for the density and further k-points of its own for the field's response): 2.8 min on 16 vCPUs (AMD EPYC).", "pydefect, finite-size charge corrections, 58 runs: 2 to 4 s each on 4 vCPUs, summing to 2.2 min.", "Its runs, timed or not, include those on the perfect crystal, and the semilocal search for the defect's structures."]}}